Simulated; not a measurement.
{"formula": "Ti11Se4", "space_group": "C2/m", "property": "magnetic moments under pressure", "method": {"name": "r²SCAN, from cells of slightly less and more volume with the shape and atoms relaxed, at 0 K", "program": "dft", "known_error": "In our tests of r²SCAN on three strongly magnetic metals, the net moment's fall with pressure was within 12% of the measured one in two of them, but three times too small in YFe₂, and in 29 crystals whose d ln m/d ln V was 1 or more, another meta-GGA found no magnetic order in half, and typically differed by a factor of two in the rest."}, "notes": ["The remaining notes are on the crystal's structure and ground state.", "r²SCAN can give a metal moments that are too large, or that the real one lacks, and can choose the wrong order."], "values": {"log_moment_slope_with_log_volume": 5.6, "hydrostatic_bulk_modulus_GPa": 123}, "structure": {"cell": {"a": 25.611, "b": 3.431, "c": 19.249, "beta": 117.97}, "sites": [["Ti", "2a", 0, 0, 0], ["Ti", "4i", 0.0033, 0, 0.2472], ["Ti", "4i", 0.0242, 0, 0.4335], ["Ti", "4i", 0.0839, 0, 0.935], ["Ti", "4i", 0.117, 0, 0.1963], ["Ti", "4i", 0.1173, 0, 0.7102], ["Ti", "4i", 0.1449, 0, 0.3958], ["Ti", "4i", 0.1606, 0, 0.5822], ["Ti", "4i", 0.1996, 0, 0.0991], ["Ti", "4i", 0.2117, 0, 0.93], ["Ti", "4i", 0.271, 0, 0.4652], ["Ti", "4i", 0.2779, 0, 0.2934], ["Ti", "4i", 0.2896, 0, 0.6554], ["Ti", "4i", 0.4026, 0, 0.1668], ["Ti", "4i", 0.4029, 0, 0.9374], ["Ti", "4i", 0.4319, 0, 0.4284], ["Ti", "4i", 0.4883, 0, 0.8745], ["Se", "4i", 0.304, 0, 0.8002], ["Se", "4i", 0.3097, 0, 0.1849], ["Se", "4i", 0.3309, 0, 0.0101], ["Se", "4i", 0.3904, 0, 0.5321], ["Se", "4i", 0.4098, 0, 0.7203], ["Se", "4i", 0.4694, 0, 0.321]], "relaxed_in": "r²SCAN", "starting_structure": "a calculated one from the Materials Project"}, "ground_state": {"method": "r²SCAN", "program": "dft", "energy_above_hull_meV_per_atom": 1, "magnetic_order": "antiferromagnetic"}, "notes_on_the_results": {"notes": ["With 2% less and more volume (steps of 0.02 in ln V), and the shape and atoms relaxed, in the same magnetic order, the pressure changes by +2.57 and −2.33 GPa, which is a bulk modulus of 123 GPa. Each 1% of volume changes a by 0.36%, b by 0.31% and c by 0.33%, and the angles too.", "The integral of the spin density's size, which is 0.34 μB per atom, changes by −10.81% when squeezed and by +11.60% when stretched, so d ln m/d ln V is 5.60."]}, "run_times": {"this_property": ["r²SCAN relaxation in a fixed cell, 9 runs (90 atoms, 84 k-points, spin-polarised): from 10 min (3 steps) to 20 min (5 steps) on 32 vCPUs (AMD EPYC), summing to 2.3 h."]}}